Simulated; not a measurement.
{"step": "CH3CH2I* → CH3CHI* + H*", "covered_by": "(MeCp)*, 3 in the cell, or 1.9 a nm²", "abbreviations": {"MeCp": "methylcyclopentadienyl, C6H7"}, "face": "Ir(111)", "about": "Part of a network of reactions for the thermal atomic layer deposition of Ir on itself. The slab was cut from the crystal at rev-vdW-DF2's lattice (a = 3.859 Å), and is 11.1 Å thick, with its lowest 67% of atoms held. In rev-vdW-DF2's tests of this slab with Cl, CO and an adatom, a finer k-mesh than the energies' moved an energy of adsorption by up to 0.02 eV (1.0%), a wider cell (where the site was the same) by 0.05 eV (2.3%), and more held layers by 0.06 eV (2.9%), where the percentages are of those energies' mean size.", "method": "Plane-wave PAW DFT in our DFT code. rev-vdW-DF2 made the structures and vibrations, from starts that learned potentials proposed, and r²SCAN+rVV10, optB88-vdW and RPBE are single points on those structures. optB88-vdW is close kin to rev-vdW-DF2, so their agreement shows little. RPBE has no dispersion, so it binds large fragments too weakly, to the slab and to each other. A star marks what is adsorbed. Energies are electronic, with no zero-point energy unless they say so. PET-MAD ran with D3 dispersion. The slab is Ir150, with its lowest 100 atoms held, in a cell of 1.61 nm² by 27.5 Å, with a dipole correction. Its k-mesh is 2×2 shifted for structures and 3×3 shifted for energies, which are extrapolated from a Gaussian smearing of 0.2 eV. Each energy had a search for lower electronic states. rev-vdW-DF2's also tested for a magnet, and the other methods have spin only where it found one. In a bond or a structure the slab's atoms are marked (s) and the layer's (l), and z is from the slab's highest atom under the layer alone. Atoms count as bonded within 1.22 times the sum of their covalent radii plus 0.1 Å, and hollows of different stacking aren't told apart. Wavenumbers are with the slab held still, so by the reduced mass the stretch of a bond to one of its atoms is too low, by up to about half where that atom is much the lighter. The layer is held still too, so the stretch of a heavy atom's bond to one of its light atoms can be several times too low. The layer's copies are spectators, and whatever the equation names is added to them. Every structure has that same count, which stay whole on the slab but are arranged anew, and its energy is taken against the layer alone, as its own search arranged it, which needn't be the lowest way. What is added can squeeze the spectators into the rest of a small cell, which can cost more than on a wide face at this coverage. Only a metal atom that is added, bare or in a complex, may bond to spectators, and not if one of its ligands is their like. Any other bond to one counts as another species, and so as another step. Whether such a layer would form, or last at a process's temperature, isn't tested here. Each reactant and product is at its lowest found, in a cell of its own with the whole layer.", "the_layer_alone_in_rev-vdW-DF2": {"copies_by_their_bonds": {"C to 1 Ir (×5)": 3}}, "search": "The learned potential PET-MAD began 18 scans and 40 guesses with the bonds half made, tried tops in 80 further arrangements of the spectators, and refined the lowest. DFT tried 3 of its lowest paths, and a lower one may exist. Moves between sites, of the spectators too, are taken to be faster than the step.", "known_errors": ["Against 15 barriers of small molecules on Ru, Rh, Ir and NiAl, derived from measurements (three are those of functionals that match molecular beams, one of them RPBE), the mean absolute error was 0.41 eV (46% of the mean size) in rev-vdW-DF2, 0.50 (55%) in r²SCAN+rVV10, 0.35 (39%) in optB88-vdW and 0.16 (18%) in RPBE. On average rev-vdW-DF2 put the 7 from the gas 0.56 eV (77%) too low, the 5 splittings on the surface 0.29 eV (31%) too low and the 3 recombinations 0.28 eV (22%) too high. In rev-vdW-DF2, 29 differences between them of over 0.2 eV (0.87 on average) were 58% off, and 86% had the right sign. So rev-vdW-DF2 missed our pass mark (0.2 eV and 25%, with differences under 50% off and 85% right in sign). RPBE met it. Trends between faces are barely tested. No measured case had a halogen, a precursor or a large ligand, or was on Mo or a silicide.", "That check is of clean faces. Among spectators only two values were checked, water's binding among O on Ru and CO's barrier to burning among O on Rh (with 0.44 of a layer, against the measured 0.5), and the mean absolute error was 0.18 eV (20% of the mean size) in rev-vdW-DF2, 0.33 (37%) in r²SCAN+rVV10, 0.18 (21%) in optB88-vdW and 0.27 (30%) in RPBE. These are too few for a pass.", "A lower arrangement may exist. A fragment that is no step's reactant has seldom had such a start.", "Of 161 random states and tops on covered faces, a search twice as long from another seed found one lower by over 0.1 eV for 29 (18%), by 1.12 eV at most, and only a higher one for 25. It found one for 1 of the 2 that had none.", "In 14 random cases with no spin in the narrower cells, VASP's r²SCAN+rVV10 gave the saddles' heights over their two ends within 0.008 eV of this program's on average (1.0% of their mean size), and 0.04 eV at worst."], "outcome": "The top is a saddle that was converged on DFT's forces, with a negative curvature along its mode. DFT relaxations from its two sides gave the structures before and after it. Those could stop at 0.05 eV/Å, so either may be a shelf and no true minimum.", "top_above_the_reactants_eV": {"covered": {"rev-vdW-DF2": 1.05, "r²SCAN+rVV10": 1.0, "optB88-vdW": 1.16, "RPBE": 1.41, "range": "0.41 eV, 35% of their mean size (0.16 eV without RPBE)"}, "clean": {"rev-vdW-DF2": 0.8, "r²SCAN+rVV10": 0.77, "optB88-vdW": 0.83, "RPBE": 0.98}}, "top_above_the_free_molecule_eV": {"covered": {"rev-vdW-DF2": 0.09, "r²SCAN+rVV10": -0.15, "optB88-vdW": 0.1, "RPBE": 1.64, "range": "1.79 eV, 362% of their mean size (0.25 eV without RPBE)", "signs": "differ"}, "clean": {"rev-vdW-DF2": -0.37, "r²SCAN+rVV10": -0.64, "optB88-vdW": -0.3, "RPBE": 0.83}}, "top_above_the_products_eV": {"covered": {"rev-vdW-DF2": 1.21, "r²SCAN+rVV10": 1.34, "optB88-vdW": 1.24, "RPBE": 1.08, "range": "0.26 eV, 21% of their mean size (0.13 eV without RPBE)"}}, "reaction_energy_eV": {"covered": {"rev-vdW-DF2": -0.16, "r²SCAN+rVV10": -0.33, "optB88-vdW": -0.08, "RPBE": 0.33, "range": "0.66 eV, 293% of their mean size (0.25 eV without RPBE)", "signs": "differ, but only by RPBE's"}}, "rise_of_the_top_from_the_clean_face_eV": {"rev-vdW-DF2": 0.46, "r²SCAN+rVV10": 0.5, "optB88-vdW": 0.4, "RPBE": 0.81, "range": "0.41 eV, 76% of their mean size (0.10 eV without RPBE)", "signs": "agree"}, "rates": {"about": "By transition-state theory, at kT/h over the highest in free energy of the top and the two sides, with no tunnelling, diffusion or count of equivalent paths. Where two fragments meet, a constant is per site, and is to be multiplied by both coverages. The adsorbate's atoms vibrate harmonically on a rigid slab, with imaginary modes and those under 50 cm⁻¹ raised to that, which understates the entropy of what is loosely bound. They leave out the layer's own vibrations and the entropy of its arrangements.", "°C": [200, 300, 400], "forward": {"rev-vdW-DF2_zero_point_change_to_the_top_eV": -0.13, "rev-vdW-DF2_prefactor_over_the_top_at_300_°C_per_s": "2.1e+12", "log10_rate_constant_per_s": {"rev-vdW-DF2": [2.4, 4.2, 5.4], "r²SCAN+rVV10": [2.9, 4.6, 5.8], "optB88-vdW": [1.3, 3.2, 4.6], "RPBE": [-1.4, 1.0, 2.7], "range": [4.3, 3.6, 3.1], "range_without_RPBE": [1.6, 1.4, 1.2]}}, "backward": {"rev-vdW-DF2_zero_point_change_to_the_top_eV": -0.01, "rev-vdW-DF2_prefactor_over_the_top_at_300_°C_per_s": "1.2e+13", "log10_rate_constant_per_s": {"rev-vdW-DF2": [0.2, 2.5, 4.1], "r²SCAN+rVV10": [-1.1, 1.4, 3.1], "optB88-vdW": [-0.1, 2.2, 3.9], "RPBE": [1.6, 3.7, 5.1], "range": [2.7, 2.3, 2.0], "range_without_RPBE": [1.3, 1.1, 1.0]}}, "from_the_gas": {"about": "Of an ideal gas that is trapped at every collision, and then either leaves or takes this step, on 15 sites a nm². It assumes a free way to where the path begins, which may be a ready hole in the layer, so the real chance may be orders of magnitude lower.", "collisions_per_site_and_s_at_10_Pa": [6500.0, 5900.0, 5400.0], "log10_chance_per_collision_if_the_way_in_is_free": {"rev-vdW-DF2": [-4.4, -4.3, -4.1], "r²SCAN+rVV10": [-1.9, -2.2, -2.3], "optB88-vdW": [-4.5, -4.4, -4.2], "RPBE": [-20.9, -17.9, -15.8], "range": [19.0, 15.7, 13.5], "range_without_RPBE": [2.6, 2.2, 1.9]}}}, "in_rev-vdW-DF2": {"apart": {"CH3CH2I*": "I to 1 Ir", "CH3CHI*": "C to 1 Ir; I to 1 Ir", "H*": "H to 1 Ir"}, "along_the_path": {"before": {"eV_against_the_top_on_the_structures_mesh": -0.76, "parting_C5–H7_Å": 1.1, "bonded": "I to 1 Ir"}, "top": {"eV_against_the_top_on_the_structures_mesh": 0.0, "parting_C5–H7_Å": 1.27, "bonded": "C to 1 Ir; H to 1 Ir; I to 1 Ir"}, "after": {"eV_against_the_top_on_the_structures_mesh": -1.11, "parting_C5–H7_Å": 3.23, "bonded": "C to 1 Ir; H to 3 Ir; I to 1 Ir"}}, "at_the_top": {"bonds_to_the_slab_Å": {"C5–Ir(s)": [2.41], "H7–Ir(s)": [1.72], "I8–Ir(s)": [2.67]}, "own_bonds_Å": {"C1–H2": 1.1, "C1–H3": 1.1, "C1–H4": 1.1, "C1–C5": 1.51, "C5–H6": 1.1, "C5–H7": 1.27, "C5–I8": 2.26}, "bader_charge_e": 0.12, "bader_charges_e": {"C1": 0.03, "H2": 0.0, "H3": 0.03, "H4": 0.02, "C5": -0.22, "H6": 0.05, "H7": 0.06, "I8": 0.16}, "work_function_eV": {"the_layer_alone": 4.01, "with_it": 3.68}, "wavenumbers_cm-1": "355i 42 75 84 98 111 216 251 364 503 908 964 1002 1052 1175 1198 1344 1405 1413 1719 2914 2970 2979 2994", "to_the_nearest_spectators_Å": ["I8–H(l) 2.78", "I8–H(l) 3.20", "I8–H(l) 3.24"], "structure_Å": "C1 0.00 0.00 3.04; H2 -0.33 0.06 4.09; H3 -0.21 0.96 2.54; H4 1.09 -0.14 3.02; C5 -0.66 -1.15 2.31; H6 -0.56 -2.11 2.83; H7 0.13 -1.47 1.37; I8 -2.90 -0.93 2.49; Ir(s) -0.71 -1.13 -0.09; Ir(s) -3.44 -1.14 -0.11; H(l) -5.49 0.08 2.46; H(l) -2.83 -4.11 2.81; H(l) -2.74 2.31 2.42"}}, "notes": ["Some of the clean face's values are from a cell of another width.", "In RPBE the reactant lies above the free molecule at this structure, so barriers and rates from that state mean little there."], "doubts": ["The barrier to getting through the layer from the gas has no estimate here, and may be what limits this step."], "run_times": ["a search for a fragment's layers with the learned potential PET-MAD (241 atoms): 2,875 s on 16 vCPUs (AMD EPYC).", "anneals by molecular dynamics, and relaxations with a learned potential, and not DFT (189 atoms): 151 s on one shared H100.", "relaxations with a learned potential, and not DFT (189 atoms): 2 s on one shared H100.", "rev-vdW-DF2 relaxation of a slab in our DFT code, 4 runs (189 atoms): 233 to 504 s each on 16 vCPUs (AMD EPYC).", "a run of our DFT code that needed more memory, 3 runs (189 to 197 atoms): 253 to 425 s each on 16 vCPUs (AMD EPYC).", "rev-vdW-DF2 single point on a slab in our DFT code, with a search for lower electronic states, 3 runs (189 to 197 atoms): 789 to 916 s each on 32 vCPUs (AMD EPYC).", "a search for a fragment's poses with the learned potential PET-MAD (158 atoms): 838 s on 16 vCPUs (AMD EPYC).", "a search for a step's saddles with the learned potential PET-MAD, 2 runs (158 to 197 atoms): 1,696 to 5,743 s each on 16 vCPUs (AMD EPYC, Intel Xeon).", "a search for a fragment's poses among spectators with the learned potential PET-MAD (197 atoms): 916 s on 16 vCPUs (Intel Xeon).", "rev-vdW-DF2 search for a saddle and its ends in our DFT code, with the learned potential PET-MAD choosing the steps (197 atoms): 5,201 s on 16 vCPUs (AMD EPYC).", "r²SCAN+rVV10 single point on a slab in our DFT code, with a search for lower electronic states, 2 runs (189 to 197 atoms): 770 to 792 s each on 16 vCPUs (AMD EPYC).", "optB88-vdW single point on a slab in our DFT code, with a search for lower electronic states, 2 runs (189 to 197 atoms): 238 to 322 s each on 16 vCPUs (AMD EPYC, Intel Xeon).", "RPBE single point on a slab in our DFT code, with a search for lower electronic states, 2 runs (189 to 197 atoms): 235 to 256 s each on 16 vCPUs (AMD EPYC, Intel Xeon).", "rev-vdW-DF2 single point on a slab in our DFT code, with a search for lower electronic states (189 atoms): 169 s on 16 vCPUs (AMD EPYC).", "rev-vdW-DF2 force constants of an adsorbate by finite differences in our DFT code, 2 runs (197 atoms): 1,307 to 1,329 s each on 16 vCPUs (AMD EPYC)."]}